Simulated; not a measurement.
{"material": "amorphous SiO₂/largely crystalline HfO₂ with an oxide layer of 75% Li and 25% Al", "family": "dipole layers between amorphous silica and largely crystalline hafnia", "design": {"dopant": "Al", "codopant": "Li", "share": 75}, "added_cations_1e14_per_cm2": {"Al": 1.81, "Li": 5.44}, "method": "Learned potentials made this structure. NEP89 quenched the two films, and PET-MAD relaxed them, and then, with every mass set to 25 u, melted the middle of the stack at 5000 K, held it at 3200 K for 4.5 ps, cooled it to 1400 K in 9 ps and then to 100 K, and relaxed it. r²SCAN at 500 eV (PAW, Γ point, dipole correction) then relaxed it for up to 12 steps, towards 0.12 eV/Å. Atoms tagged 0 stayed where the potentials put them, and those tagged 2 moved as one body. The undoped stacks' and crystalline oxides' values were calculated beforehand in the DFT code, with the same PAW files. A threshold shift is the vacuum step of a blank, which is the same stack with a layer of HfO₂, less this stack's.", "check_against_measurements": "This method missed its check: for six elements, differences between mean shifts were 0.32 V off, where 0.25 was allowed and predicting no change gives 0.44. That supports a large change's direction, and not its size. The other quantities are unchecked. Measured with Al alone, in other stacks: +40 mV for each 10¹⁴/cm² (Suarez-Segovia et al., IEEE Electron Device Letters), and +0.12 V for 0.56 nm of its oxide (Zheng et al., IEEE Transactions on Electron Devices, 2022). No measured shift was compared for Li.", "limits": "There is no silicon channel, gate metal or fixed charge, and the layer was put at the interface by hand. The potentials have no explicit long-range electrostatics. PET-MAD's energies favour large dipoles more than r²SCAN's do, so it probably exaggerates differences between layers. The slab's free faces can set its gap. The melt's height is fixed by an assumed volume for each oxide, which the added thickness mostly repeats.", "note": "This is one small glass. Its step scatters from glass to glass by 0.6 to 1.2 V, depending on the layer, so only the mean of many is a prediction. A state's shares are as the DFT code divides it among the atoms, and another division would give other shares.", "zero_of_the_shifts": "The blank only adds HfO₂ to HfO₂, which should shift nothing, yet its vacuum step lies 0.26 ± 0.05 V from that of the stack with no layer, for an unknown cause. So the zero of these shifts is unsure by about that much, and those from the blank were mostly more negative than the measured ones.", "threshold_shift_of_all_cells_V": {"mean": -0.633, "standard_error": 0.081, "cells": 126, "mean_from_the_stack_with_no_layer": -0.372}, "r2SCAN": {"vacuum_step_hafnia_less_silica_eV": -0.68, "slab_gap_eV": 4.425, "highest_filled_state_shares": {"O": 0.95, "Si": 0.0, "Hf": 0.04, "Al": 0.0, "Li": 0.0}, "lowest_empty_state_shares": {"O": 0.42, "Si": 0.0, "Hf": 0.57, "Al": 0.0, "Li": 0.0}, "threshold_shift_V": -0.965, "largest_force_left_eV_per_angstrom": 0.043, "dopants": {"Al": {"effective_coordination_number": 3.97, "oxygen_bond_angstrom": 1.765, "share_of_its_oxygens_on_Si": 0.38, "share_of_its_oxygens_on_Hf": 0.62}, "Li": {"effective_coordination_number": 3.12, "oxygen_bond_angstrom": 1.995, "share_of_its_oxygens_on_Si": 0.6, "share_of_its_oxygens_on_Hf": 0.6}}, "Si_O_Si_bridges": 42, "oxygens_on_one_Si": 12, "O_O_bonds": 0}, "structure_from_the_learned_potentials": {"cell_angstrom": [10.5, 10.5, 27.0], "elements": "O Si Si O O Si Si O O Si O O Si O O O O O Si O O O O O O O O O Si O O Si O O O Si Si O O O Si O O O Si O O Si O O Si Si Si O Si O O O O Si O O Si Si Si O Si Si O O O O O O Hf O Hf Hf O O O O Hf Hf O Hf O O O O O O Hf Hf O O Hf Hf O O Hf O O Hf Hf O O O O Hf Hf O O Hf O O Hf O O O O O Hf O O Hf O Hf O Hf O O O O Hf O O O Hf O O O O Hf O Al Li Li Li O O O Li Al Li O O Li", "tags": "01110100000101101000111101010101000000001111011110100011100101011101100111221122212122111222121122112212222111121121112212121211122222121122112111111111111111", "positions_angstrom": [[0.079, 10.281, 7.36], [6.971, 4.983, 13.315], [8.171, 5.524, 10.366], [1.102, 3.584, 9.506], [1.404, 2.57, 7.156], [6.159, 3.892, 8.632], [5.028, 10.358, 6.724], [2.867, 2.865, 5.046], [10.083, 4.404, 7.379], [9.795, 4.608, 5.768], [2.537, 8.238, 8.128], [7.464, 3.533, 13.932], [1.362, 2.436, 5.534], [4.227, 8.92, 10.693], [1.307, 4.487, 11.983], [9.0, 10.304, 5.201], [8.049, 7.096, 10.034], [5.268, 10.115, 8.303], [1.043, 3.939, 7.956], [8.203, 4.44, 5.417], [8.517, 9.375, 9.07], [7.538, 5.131, 11.783], [10.151, 0.822, 12.274], [0.133, 8.283, 9.956], [4.459, 1.349, 6.42], [9.738, 3.066, 11.189], [0.972, 0.906, 5.144], [8.002, 8.59, 14.271], [0.024, 10.211, 5.722], [0.701, 6.095, 14.02], [4.045, 9.175, 6.191], [6.234, 1.831, 10.978], [6.815, 3.069, 7.2], [0.403, 8.743, 5.201], [2.076, 5.134, 7.561], [9.358, 0.05, 8.412], [3.682, 5.298, 7.783], [0.218, 3.483, 5.008], [10.279, 6.094, 5.318], [7.656, 1.917, 5.081], [7.468, 9.026, 12.867], [3.983, 9.961, 13.14], [7.749, 5.997, 14.309], [9.804, 5.402, 10.348], [0.621, 7.326, 5.941], [4.897, 5.046, 8.969], [7.801, 1.399, 10.911], [4.284, 10.206, 9.635], [2.947, 0.504, 9.549], [2.228, 7.192, 5.73], [9.402, 1.513, 11.025], [4.264, 2.882, 5.892], [7.805, 0.562, 5.946], [8.265, 0.832, 7.491], [0.294, 4.216, 10.782], [5.837, 2.652, 9.643], [7.483, 4.663, 9.18], [6.435, 10.212, 5.942], [4.238, 3.925, 7.149], [5.126, 9.61, 12.048], [4.31, 6.599, 7.029], [1.969, 6.439, 9.753], [3.308, 7.849, 6.739], [1.233, 4.626, 13.613], [1.191, 7.522, 8.891], [10.045, 0.958, 9.59], [7.058, 3.302, 5.629], [9.011, 8.369, 10.243], [6.096, 8.284, 12.283], [5.545, 3.432, 5.012], [0.199, 7.421, 7.526], [5.748, 2.364, 12.386], [9.687, 7.225, 18.403], [2.701, 4.303, 14.212], [4.282, 3.713, 20.467], [0.4, 3.716, 21.941], [0.004, 8.967, 17.748], [5.393, 5.635, 17.742], [5.697, 5.468, 19.984], [3.167, 5.463, 20.179], [2.842, 0.212, 21.989], [10.351, 8.174, 15.827], [6.945, 1.962, 21.567], [1.644, 7.138, 15.455], [8.419, 5.464, 20.179], [6.946, 8.962, 21.567], [1.747, 0.959, 13.978], [6.67, 0.408, 17.962], [8.245, 9.197, 16.919], [8.091, 7.212, 21.991], [5.65, 3.716, 21.939], [5.694, 1.966, 19.982], [6.401, 8.893, 17.91], [1.696, 8.961, 21.569], [2.756, 9.379, 15.552], [2.736, 2.345, 17.22], [1.696, 5.462, 21.57], [4.283, 7.213, 20.468], [1.73, 7.794, 17.545], [10.205, 3.571, 18.29], [1.696, 1.962, 21.567], [0.4, 0.216, 21.94], [8.366, 0.971, 14.709], [9.533, 3.713, 20.467], [9.532, 7.215, 20.467], [0.4, 7.218, 21.943], [0.445, 1.967, 19.983], [4.196, 0.204, 18.37], [10.291, 1.557, 16.256], [4.975, 1.852, 17.406], [0.123, 5.443, 17.793], [3.168, 8.962, 20.179], [1.582, 10.349, 17.861], [10.385, 1.579, 14.221], [8.092, 0.212, 21.99], [1.654, 5.438, 16.575], [8.419, 7.263, 15.744], [4.64, 5.091, 16.058], [2.841, 7.21, 21.992], [3.168, 1.965, 20.178], [6.927, 6.9, 17.238], [8.418, 8.964, 20.179], [6.505, 1.782, 14.222], [2.842, 3.712, 21.993], [9.312, 5.546, 16.359], [9.532, 0.214, 20.466], [5.125, 9.01, 16.494], [8.271, 0.816, 16.796], [9.628, 0.33, 18.351], [4.281, 0.214, 20.466], [5.65, 0.217, 21.94], [0.447, 5.468, 19.985], [8.418, 1.964, 20.177], [5.649, 7.216, 21.942], [3.248, 9.13, 17.484], [0.446, 8.966, 19.983], [6.569, 10.446, 12.998], [4.852, 3.7, 18.3], [6.947, 5.462, 21.569], [5.697, 8.966, 19.984], [3.392, 6.984, 14.518], [6.752, 2.218, 16.315], [8.092, 3.712, 21.991], [0.976, 1.799, 17.896], [5.389, 5.184, 13.302], [4.1, 5.39, 14.406], [3.543, 7.068, 10.512], [1.524, 1.071, 8.648], [2.852, 3.986, 16.238], [4.434, 7.315, 18.338], [8.635, 8.984, 11.707], [4.615, 1.304, 15.256], [4.442, 8.465, 14.757], [3.267, 0.297, 14.567], [8.957, 4.466, 14.892], [0.098, 3.528, 14.114], [5.392, 0.372, 10.802], [1.636, 0.334, 12.113]]}, "structure_after_r2SCAN": {"cell_angstrom": [10.5, 10.5, 27.0], "elements": "O Si Si O O Si Si O O Si O O Si O O O O O Si O O O O O O O O O Si O O Si O O O Si Si O O O Si O O O Si O O Si O O Si Si Si O Si O O O O Si O O Si Si Si O Si Si O O O O O O Hf O Hf Hf O O O O Hf Hf O Hf O O O O O O Hf Hf O O Hf Hf O O Hf O O Hf Hf O O O O Hf Hf O O Hf O O Hf O O O O O Hf O O Hf O Hf O Hf O O O O Hf O O O Hf O O O O Hf O Al Li Li Li O O O Li Al Li O O Li", "tags": "01110100000101101000111101010101000000001111011110100011100101011101100111221122212122111222121122112212222111121121112212121211122222121122112111111111111111", "positions_angstrom": [[0.079, 10.281, 7.36], [7.376, 4.781, 13.188], [8.372, 5.453, 10.228], [1.217, 3.455, 9.461], [1.404, 2.57, 7.156], [6.211, 3.892, 8.632], [5.028, 10.358, 6.724], [2.867, 2.865, 5.046], [10.083, 4.404, 7.379], [9.795, 4.608, 5.768], [2.537, 8.238, 8.128], [7.846, 3.307, 13.756], [1.362, 2.436, 5.534], [4.454, 8.798, 10.612], [1.564, 4.39, 11.843], [9.0, 10.304, 5.201], [8.238, 7.035, 9.984], [5.268, 10.115, 8.303], [1.043, 3.939, 7.956], [8.203, 4.44, 5.417], [8.6, 9.36, 9.131], [7.854, 4.942, 11.639], [10.403, 0.732, 12.115], [0.277, 8.234, 9.949], [4.459, 1.349, 6.42], [9.882, 3.042, 11.212], [0.972, 0.906, 5.144], [8.133, 8.344, 14.238], [0.024, 10.211, 5.722], [1.078, 5.908, 13.887], [4.045, 9.175, 6.191], [6.366, 1.781, 10.97], [6.815, 3.069, 7.2], [0.403, 8.743, 5.201], [2.076, 5.134, 7.561], [9.358, 0.05, 8.412], [3.682, 5.298, 7.783], [0.218, 3.483, 5.008], [10.279, 6.094, 5.318], [7.656, 1.917, 5.081], [7.691, 8.846, 12.827], [4.278, 9.736, 13.049], [8.254, 5.754, 14.129], [10.007, 5.305, 10.158], [0.621, 7.326, 5.941], [4.941, 5.027, 8.952], [7.943, 1.374, 10.912], [4.371, 10.156, 9.68], [2.995, 0.417, 9.788], [2.228, 7.192, 5.73], [9.548, 1.494, 10.993], [4.264, 2.882, 5.892], [7.805, 0.562, 5.946], [8.265, 0.832, 7.491], [0.457, 4.141, 10.737], [5.946, 2.653, 9.673], [7.564, 4.682, 9.064], [6.435, 10.212, 5.942], [4.238, 3.925, 7.149], [5.402, 9.458, 11.944], [4.31, 6.599, 7.029], [2.125, 6.384, 9.674], [3.308, 7.849, 6.739], [1.605, 4.443, 13.478], [1.26, 7.462, 8.867], [10.104, 1.0, 9.514], [7.058, 3.302, 5.629], [9.172, 8.313, 10.235], [6.365, 8.127, 12.132], [5.545, 3.432, 5.012], [0.199, 7.421, 7.526], [5.889, 2.22, 12.411], [10.135, 6.96, 18.208], [3.1, 4.097, 13.979], [4.763, 3.442, 20.274], [0.881, 3.445, 21.749], [0.426, 8.72, 17.573], [5.824, 5.367, 17.548], [6.178, 5.197, 19.792], [3.648, 5.192, 19.986], [3.323, -0.059, 21.797], [10.762, 7.984, 15.632], [7.426, 1.691, 21.375], [2.062, 6.953, 15.282], [8.9, 5.192, 19.987], [7.427, 8.69, 21.375], [2.098, 0.746, 13.791], [7.076, 0.139, 17.747], [8.683, 8.933, 16.778], [8.572, 6.94, 21.799], [6.132, 3.445, 21.747], [6.176, 1.695, 19.789], [6.813, 8.631, 17.709], [2.178, 8.689, 21.376], [3.115, 9.145, 15.407], [3.155, 2.091, 17.04], [2.177, 5.191, 21.377], [4.764, 6.942, 20.276], [2.151, 7.526, 17.361], [10.668, 3.31, 18.098], [2.177, 1.691, 21.375], [0.881, -0.055, 21.748], [8.729, 0.731, 14.556], [10.014, 3.442, 20.275], [10.013, 6.943, 20.275], [0.881, 6.946, 21.751], [0.926, 1.696, 19.791], [4.635, -0.073, 18.19], [10.699, 1.297, 16.078], [5.389, 1.594, 17.249], [0.586, 5.184, 17.601], [3.65, 8.691, 19.987], [2.009, 10.095, 17.693], [10.761, 1.368, 14.063], [8.573, -0.06, 21.797], [2.09, 5.201, 16.358], [8.858, 7.012, 15.604], [5.032, 4.834, 15.879], [3.322, 6.939, 21.799], [3.649, 1.694, 19.986], [7.354, 6.631, 17.04], [8.899, 8.692, 19.987], [6.847, 1.588, 14.132], [3.323, 3.441, 21.8], [9.753, 5.287, 16.195], [10.013, -0.057, 20.274], [5.525, 8.752, 16.303], [8.687, 0.552, 16.623], [10.062, 0.082, 18.165], [4.762, -0.058, 20.274], [6.131, -0.054, 21.748], [0.928, 5.196, 19.792], [8.899, 1.693, 19.985], [6.13, 6.945, 21.75], [3.667, 8.868, 17.326], [0.928, 8.695, 19.791], [6.821, 10.274, 12.908], [5.278, 3.443, 18.123], [7.428, 5.191, 21.376], [6.178, 8.695, 19.792], [3.79, 6.776, 14.332], [7.15, 2.012, 16.174], [8.573, 3.441, 21.799], [1.401, 1.541, 17.712], [5.811, 5.047, 13.188], [4.485, 5.183, 14.242], [3.717, 6.958, 10.479], [1.607, 1.186, 8.825], [3.261, 3.731, 16.048], [4.889, 7.052, 18.147], [8.901, 8.86, 11.732], [4.975, 1.058, 15.144], [4.835, 8.259, 14.574], [3.596, 0.086, 14.446], [9.381, 4.238, 14.722], [0.512, 3.315, 13.99], [5.561, 0.298, 10.76], [2.058, 0.297, 11.791]]}, "run_times": ["melt and quench of 2 cells with the learned potential PET-MAD, 64 runs (158 atoms): 1,994 to 8,509 s each on 4 vCPUs (AMD EPYC, Intel Xeon).", "r²SCAN relaxation, 126 runs (158 atoms): 89 to 1,089 s each on 16 vCPUs (AMD EPYC, Intel Xeon).", "HSE06 single point, 4 runs (158 atoms): 384 to 628 s each on 16 vCPUs (AMD EPYC, Intel Xeon)."]}